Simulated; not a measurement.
{"formula": "Lu2Co(SO4)2(TeO3)2", "space_group": "P-1", "property": "refractive index and optical absorption", "method": {"name": "r²SCAN+U by independent particles, moved to HSE06's gap, without excitons, local fields, phonons or spin–orbit coupling", "program": "dft", "known_error": "We have no test on magnets, and in our tests on 54 other crystals with direct gaps over 1.2 eV, it missed the refractive index measured below the gap by 3% on average."}, "notes": ["In a magnet one shift for all transitions is crude, and those within an ion's own shell, which colour many such crystals, are missing. If p, d or f levels of Te form a band edge, spin–orbit coupling mixes them, which can brighten a weak or forbidden transition, though not one that parity forbids, and can shrink the spread between polarisations.", "r²SCAN puts lutetium's filled 4f level too high, so it may form the valence top here or mix into it, where a real crystal's doesn't.", "The onsets share the error of HSE06's gap. In our tests on 44 magnetic insulators of 3d metals, HSE06 missed the measured gap, mostly an edge of absorption, by 0.7 eV on average, and was usually too wide.", "Coordinates of k are in the reciprocal axes of the conventional cell.", "The remaining notes are on the crystal's structure and ground state.", "In our tests on oxides, the gap in r²SCAN with a U missed measured ones by 0.5 eV on average, and was about as often too wide as too narrow.", "r²SCAN+U can choose the wrong magnetic order, or give one to a crystal that really has none."], "caution": "The crystal's structure or ground state is in some doubt; see the notes after the results.", "values": {"refractive_index_at_long_wavelengths": 1.8, "electronic_permittivity": 3.23, "refractive_index_at_589_nm": 1.82, "refractive_index_at_589_nm_by_polarisation": {"at 27° from c": 1.76, "at 46° from a": 1.85, "at 44° from a": 1.86}, "birefringence_at_long_wavelengths": 0.093, "birefringence_at_589_nm": 0.103, "abbe_number": 42, "onset_of_direct_absorption_at_1_per_μm_eV": 5.18, "onset_above_band_gap_eV": 0.59, "onset_of_direct_absorption_at_10_per_μm_eV": 5.87, "direct_absorption_at_589_nm_per_μm": 0, "efficiency_of_an_ideal_solar_cell_0.5_μm_thick_by_direct_absorption_percent": 0.0}, "structure": {"cell": {"a": 5.41, "b": 8.063, "c": 8.006, "alpha": 112.52, "beta": 107, "gamma": 96.84}, "sites": [["Lu", "2i", 0.3363, 0.2677, 0.4703], ["Co", "1a", 0, 0, 0], ["Te", "2i", 0.3684, 0.7317, 0.8492], ["S", "2i", 0.0865, 0.7853, 0.2765], ["O", "2i", 0.037, 0.2179, 0.9159], ["O", "2i", 0.052, 0.7984, 0.7609], ["O", "2i", 0.1227, 0.3115, 0.6833], ["O", "2i", 0.2075, 0.9775, 0.4299], ["O", "2i", 0.2997, 0.6856, 0.2745], ["O", "2i", 0.3697, 0.5707, 0.6063], ["O", "2i", 0.4014, 0.083, 0.166]], "relaxed_in": "r²SCAN+U (U = 2.3 eV on Co)", "starting_structure": "a calculated one from the Materials Project"}, "ground_state": {"method": "r²SCAN+U", "program": "dft", "energy_above_hull_meV_per_atom": 0, "magnetic_order": "ferromagnetic", "kind_of_order_is_decided_in_this_method": false}, "notes_on_the_results": {"notes": ["Every transition is moved up by 1.01 eV, which makes the least direct gap 4.74 eV, as in HSE06. The band gap in HSE06 is 4.60 eV, and without phonons nothing is absorbed between the two.", "The transition across r²SCAN+U's least direct gap, at the zone-boundary point k = (0.5, 0, −0.5), is forbidden or nearly so: its Kane energy 2|p|²/m is under 0.01 eV. The first transition at that point whose mean Kane energy is 1 eV or more lies 1.69 eV higher.", "Direct absorption that is under 1 per μm, but can still matter in a thick piece, begins at the least direct gap of 4.74 eV.", "Some polarisation reaches 1 per μm at 4.96 eV, and at 5.62 eV all of them do, a spread of 0.66 eV. The first polarisation lies at 50° from b and the last at 24° from c, 68° apart. In between, the strongest absorption falls back to 1.7 per μm, at 5.16 eV.", "Up to 12 eV, the mean ε₂, smoothed, has peaks of 2.8 at 7.0 eV, 3.1 at 8.9 eV and 4.0 at 11.3 eV.", "The remaining notes are on the crystal's structure and ground state.", "The magnetic order is undecided, since the lowest states are too close to rank with confidence.", "The gap depends on the order: in r²SCAN+U and on the same k-points, another state, with opposed spins and no net moment, has a gap that is 0.11 eV wider."]}, "run_times": {"this_property": ["HSE06 single point with band energies (21 atoms, 24 k-points, bands at 5 k-points, spin-polarised): 1.8 min on 16 vCPUs (AMD EPYC).", "r²SCAN+U single point with independent-particle optics, 2 runs (21 atoms, 160 k-points, spin-polarised): 2.9 min (1 k-point for the optics, 52 empty bands) and 20 min (79 empty bands) on 16 vCPUs (AMD EPYC).", "Together these used 6.6 vCPU-hours."]}}